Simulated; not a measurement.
{"formula": "PbGe2Cl6", "space_group": "C2/c", "property": "orbital make-up of the electronic states", "method": {"name": "r²SCAN+rVV10, with Löwdin's projections of the states", "program": "our DFT code", "known_error": "In our tests on 61 crystals, our DFT code and VASP agreed within 0.05 eV on a centre and 1 point on a share nine times in ten, but another choice of orbitals often changes a share by 10 to 60% of itself, and typically moves a centre by 0.1 eV, or by 0.3 for an early metal's d and 0.7 for a metal's p."}, "notes": ["Our DFT code projects the states on free atoms' orbitals, made orthogonal by Löwdin's method, and our own script averages over energy, so counts and shares are approximate.", "A shell's centre is the mean energy of the middle 80% of its filled states, over all its element's atoms, and its marks are the means around their 10% and 90% points. Its count includes its share of the bonds, so a formally empty shell has one too.", "Energies are from the valence-band top, and states are counted down to −17 eV. A shell may have gaps between its marks, so its centre is a mean and needn't be a level. Weight in a distant band can pull a mark far out, and the centre too.", "The shares of the highest filled and the lowest empty state are means over any states that are degenerate with them. Those within 0.3 eV can differ, since a flatter band nearby can outweigh that state.", "The rest of the states lies in shells that aren't named, such as most elements' outer s, or in no orbital, as between the atoms.", "These states are calculated without spin–orbit coupling, which would split Pb 6p.", "The remaining notes are on the crystal's structure and ground state.", "Without spin–orbit coupling, the gap in r²SCAN+rVV10 of a halide of Tl or Pb is typically about 10% too narrow."], "caution": "The crystal's structure or ground state is in some doubt; see the notes after the results.", "values": {"filled_shells": {"Pb 6s": {"electrons_per_atom": 1.9, "centre_eV": -6.08, "lower_mark_eV": -8.2, "upper_mark_eV": -0.9}, "Pb 6p": {"electrons_per_atom": 1.3, "centre_eV": null, "lower_mark_eV": null, "upper_mark_eV": -1.1}, "Ge 4s": {"electrons_per_atom": 1.9, "centre_eV": -5.51, "lower_mark_eV": -10.0, "upper_mark_eV": -0.4}, "Ge 4p": {"electrons_per_atom": 1.6, "centre_eV": null, "lower_mark_eV": null, "upper_mark_eV": -1.0}, "Cl 3p": {"electrons_per_atom": 5.4, "centre_eV": -2.24, "lower_mark_eV": -4.6, "upper_mark_eV": -0.8}}, "shares_within_0.3_eV_of_the_valence_band_top_percent": {"Cl 3p": 67, "Ge 4s": 21, "Ge 4p": 7, "Pb 6s": 3, "Pb 6p": 1, "the rest": 1}, "shares_within_0.3_eV_of_the_conduction_band_bottom_percent": {"Ge 4p": 57, "Cl 3p": 21, "Pb 6p": 9, "Ge 4s": 1, "the rest": 11}, "shares_of_the_highest_filled_state_percent": {"Cl 3p": 68, "Ge 4s": 24, "Ge 4p": 7, "Pb 6p": 1, "the rest": 1}, "shares_of_the_lowest_empty_state_percent": {"Ge 4p": 52, "Cl 3p": 19, "Pb 6p": 17, "the rest": 12}}, "structure": {"cell": {"a": 15.396, "b": 10.029, "c": 6.564, "beta": 104.92}, "sites": [["Pb", "4e", 0, 0.1349, 0.25], ["Ge", "8f", 0.2135, 0.4508, 0.0132], ["Cl", "8f", 0.1016, 0.0701, 0.6642], ["Cl", "8f", 0.1038, 0.4256, 0.667], ["Cl", "8f", 0.1804, 0.2591, 0.1724]], "relaxed_in": "r²SCAN+rVV10", "starting_structure": "a calculated one from the Alexandria database"}, "ground_state": {"method": "r²SCAN+rVV10", "program": "our DFT code", "energy_above_hull_meV_per_atom": 66, "magnetic_order": "none"}, "notes_on_the_results": {"notes": ["Part of Pb 6p lies far down, among the s bands, which pull its lower mark down to −14.3 eV, and can pull its centre too, which comes out at −4.27 eV, so neither is given as a value.", "Part of Ge 4p lies far down, among the s bands, which pull its lower mark down to −14.9 eV, and can pull its centre too, which comes out at −4.68 eV, so neither is given as a value.", "The remaining notes are on the crystal's structure and ground state.", "The crystal's relaxation moved far from the starting structure."]}, "run_times": {"this_property": ["Our DFT code, r²SCAN+rVV10 single point with density of states (18 atoms, 36 k-points, 441-point k-mesh for the density of states): 69 s on 16 vCPUs (Intel Xeon)."]}}